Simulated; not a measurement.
{"formula": "Ti13S24", "space_group": "P-1", "property": "plasma frequency and Fermi velocity", "method": {"name": "r²SCAN", "program": "The DFT code and BoltzTraP2 26.3.1", "known_error": "In our tests on 28 metals, its plasma frequencies missed the measured ones by 13% in the median and were mostly too high, most of all in the magnets Fe and FeSn, at 1.7 and 2.6 times the measured."}, "notes": ["BoltzTraP2 interpolated the bands from 3529 irreducible k-points. The sums over the Fermi surface are at 300 K, without spin–orbit coupling. The plasma frequency is Drude's, unscreened. All electrons are taken to have one mean free path λ, which isn't calculated. Correlations that make electrons heavier are left out."], "values": {"plasma_frequency_eV": 1.35, "rms_fermi_velocity_1e5_m_per_s": 1.83, "resistivity_times_mean_free_path_1e-16_ohm_m2": 53.4, "lowest_plasma_frequency_eV": 0.68, "highest_plasma_frequency_eV": 1.72, "resistivity_times_mean_free_path_along_best_axis_1e-16_ohm_m2": 33.6, "resistivity_times_mean_free_path_along_worst_axis_1e-16_ohm_m2": 162}, "structure": {"cell": {"a": 9.003, "b": 9.011, "c": 10.272, "alpha": 67.66, "beta": 67.59, "gamma": 82.44}, "sites": [["Ti", "1a", 0, 0, 0], ["Ti", "1c", 0, 0.5, 0], ["Ti", "1d", 0.5, 0, 0], ["Ti", "2i", 0.0046, 0.5016, 0.6599], ["Ti", "2i", 0.2456, 0.2594, 0.1679], ["Ti", "2i", 0.2492, 0.2555, 0.4963], ["Ti", "2i", 0.253, 0.2503, 0.8319], ["Ti", "2i", 0.4898, 0.0057, 0.333], ["S", "2i", 0.0383, 0.701, 0.7533], ["S", "2i", 0.039, 0.7043, 0.4187], ["S", "2i", 0.0421, 0.7084, 0.0834], ["S", "2i", 0.2079, 0.0415, 0.0841], ["S", "2i", 0.2083, 0.0414, 0.7502], ["S", "2i", 0.21, 0.0488, 0.4133], ["S", "2i", 0.2861, 0.4566, 0.2533], ["S", "2i", 0.287, 0.4542, 0.9191], ["S", "2i", 0.2888, 0.454, 0.5858], ["S", "2i", 0.4632, 0.7971, 0.2468], ["S", "2i", 0.4668, 0.7967, 0.9134], ["S", "2i", 0.4675, 0.7983, 0.5767]], "relaxed_in": "r²SCAN", "starting_structure": "a calculated one from the Materials Project"}, "ground_state": {"method": "r²SCAN", "program": "dft", "energy_above_hull_meV_per_atom": 0, "magnetic_order": "none"}, "notes_on_the_results": {"notes": ["The plasma frequency is 1.72 eV at 24° from [011], 1.43 at 17° from [1−11] and 0.68 at 19° from [11−1], with a root mean square of 1.35. On their own k-mesh, these sums have 0.40 states per eV and atom at the Fermi level.", "The resistivity times λ is 33.6 × 10⁻¹⁶ Ω m² at 22° from c, 49.3 at 19° from [1−11] and 162 at 20° from [11−1], with a harmonic mean of 53.4."]}, "run_times": {"this_property": ["r²SCAN single point with band energies, 15 runs (37 atoms, 80 k-points): from 52 s (bands at 51 k-points) to 5.3 min (bands at 404 k-points) on 16 vCPUs, summing to 46 min.", "BoltzTraP2, band interpolation and Boltzmann transport, 4 runs (37 atoms, 11 bands): from 2 s (51 irreducible k-points) to 7 s (1,238 irreducible k-points) on 4 vCPUs, summing to 16 s.", "BoltzTraP2, band interpolation and Boltzmann transport (37 atoms, 11 bands, 3,529 irreducible k-points): 28 s on 32 vCPUs (Intel Xeon).", "Together these used 13 vCPU-hours."]}}